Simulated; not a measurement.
{"formula": "SiC3H9Cl", "space_group": "P2_1/m", "property": "relaxed structure and formation energy", "method": {"name": "r²SCAN+rVV10", "program": "dft", "known_error": "On molecular and organic crystals with hydrogen in our tests, none with a Hubbard U, it put 14 formation energies 0.1 eV per atom below their measured enthalpies, and made volumes 5% too small, on average. Its competing phases and elements may have used any of our builds. Put on one zero, their energies agreed within 0.13 meV per atom in nine of ten, but about one magnetic run in fifty ended in another state."}, "notes": ["The hull is built from a list of measured and predicted phases of these elements, in the same method. Most of those were relaxed by a learned potential and then loosely by DFT, which in a few left the potential's cell as it was.", "The formation energy leaves out zero-point energy, which matters with so much hydrogen.", "The cohesive energy is relative to free atoms, and not to free molecules.", "A label such as C1 counts that element's sites, in the structure's order.", "Our list of phases has no other structure of this formula, so none was compared.", "In a crystal of molecules, the gap in r²SCAN+rVV10 was typically 35 to 45% narrower than by G₀W₀ in our tests."], "values": {"formation_energy_eV_per_atom": -0.368, "energy_above_hull_meV_per_atom": 10, "cohesive_energy_eV_per_atom": 3.96, "band_gap_eV": 6.38, "gap_is_direct": true, "least_direct_gap_eV": 6.38, "density_g_per_cm3": 1.2, "volume_Å3_per_atom": 10.77, "magnetic_order": "none", "dimensions_of_bonding": 0, "is_polar": false, "nearest_neighbours_Å": {"C–H": 1.09, "Si–C": 1.85, "Si–Cl": 2.11}, "neighbours": {"Si": "3 C at 1.85 Å and 1 Cl at 2.11 Å [SiC₃Cl tetrahedron, angles 106 to 113°]", "C1 and C2": "3 H at 1.09 Å and 1 Si at 1.85 Å", "H1, H2, H3, H4 and H5": "1 C at 1.09 Å", "Cl": "1 Si at 2.11 Å"}, "lowest_mixture_of_other_formulas": [{"formula": "CH4", "space_group": "I-43m", "share_of_atoms": 0.714, "formation_energy_eV_per_atom": -0.258, "structure_is_from": "the Materials Project"}, {"formula": "SiCH2Cl2", "space_group": "P-1", "share_of_atoms": 0.214, "formation_energy_eV_per_atom": -0.797}, {"formula": "SiC", "space_group": "P6_3mc", "share_of_atoms": 0.071, "formation_energy_eV_per_atom": -0.324, "structure_is_from": "the Materials Project"}], "energy_above_that_mixture_meV_per_atom": 10}, "measured": ["Measured at 157 K: a = 6.292 Å, b = 7.735 Å, c = 6.745 Å and β = 90.80° (Buschmann et al., Acta Crystallographica C, 2000; COD 2010582). The relaxed volume is 8.1% smaller. In the measured cell, the relaxed fractional coordinates put every atom but H within 0.12 Å of its measured place, and every H within 0.28 Å. A measured place of H is often rough, above all where it was found with X-rays, which hardly see H and put it too near the atom that it is bonded to.", "Measured: volume 11.72 Å³/atom (157 K, diffraction)."], "structure": {"cell": {"a": 6.113, "b": 7.554, "c": 6.532, "beta": 91.5}, "sites": [["Si", "2e", 0.1778, 0.25, 0.3184], ["C", "2e", 0.2688, 0.25, 0.5915], ["C", "4f", 0.2597, 0.0457, 0.1827], ["H", "2e", 0.4475, 0.25, 0.6032], ["H", "4f", 0.1971, 0.0441, 0.0247], ["H", "4f", 0.2099, 0.1323, 0.6697], ["H", "4f", 0.2005, 0.5726, 0.26], ["H", "4f", 0.4382, 0.0379, 0.1796], ["Cl", "2e", 0.8322, 0.25, 0.3176]], "relaxed_in": "r²SCAN+rVV10", "before_relaxation": {"source": "a measured one from the Crystallography Open Database", "space_group": "P2_1/m", "cell": {"a": 6.292, "b": 7.735, "c": 6.745, "beta": 90.8}, "sites": [["Si", "2e", 0.1815, 0.25, 0.3138], ["C", "2e", 0.2706, 0.25, 0.5756], ["C", "4f", 0.2633, 0.0518, 0.1838], ["H", "2e", 0.427, 0.25, 0.6], ["H", "4f", 0.207, 0.054, 0.053], ["H", "4f", 0.215, 0.149, 0.645], ["H", "4f", 0.216, 0.548, 0.235], ["H", "4f", 0.412, 0.05, 0.186], ["Cl", "2e", 0.8499, 0.25, 0.3135]]}}, "notes_on_the_results": {"notes": ["DFT reaches this structure both by itself and after a learned potential has taken the relaxation's first steps. No distortion of lower symmetry was looked for, except any that an order of spins or orbitals brings, so the crystal may be unstable against one.", "Its volume ends 8% smaller than in the measured structure from which it began. The calculation leaves out thermal and zero-point expansion.", "The strongest bonds, judged by their lengths, form separate SiC₃H₉Cl groups, and the shortest contact between those is H–H at 2.42 Å. Between atoms other than H it is C–Cl at 3.88 Å.", "The formation energy is relative to diamond Si, graphite, H₂ molecules and Cl₂ molecules.", "No moments survive from a start with parallel spins.", "The band gap is direct, at Γ."]}, "run_times": {"relaxation_and_ground_state": ["r²SCAN+rVV10 single point, 2 runs (28 atoms, 36 k-points, spin-polarised): 6 to 8 s each on 16 vCPUs.", "r²SCAN+rVV10 relaxation, 4 runs (28 atoms): from 10 s (24 k-points, 8 steps) to 14 s (36 k-points, 10 steps) on 16 vCPUs (AMD EPYC), summing to 49 s.", "r²SCAN+rVV10 single point with band energies, 2 runs (28 atoms, 36 k-points): 5 s (bands at 20 k-points) and 9 s (bands at 98 k-points) on 16 vCPUs (AMD EPYC).", "Together these used 21 vCPU-minutes."]}}